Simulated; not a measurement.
{"formula": "Zr2Ni2AlSb", "space_group": "I-42d", "property": "electronic permittivity and Born charges", "method": {"name": "HSE06 perturbation theory, with the ions held, on the structure from r²SCAN", "program": "dft", "known_error": "In our tests of HSE06 on 19 crystals without moments, the electronic permittivity was typically 2% from the measured one, and at worst 35% too low."}, "notes": ["The structure's stability wasn't tested in HSE06.", "The values leave out spin–orbit coupling.", "The remaining notes are on the crystal's structure and ground state.", "In an intermetallic compound, boride, carbide or silicide of a transition metal, the gap in r²SCAN can be too wide as well as too narrow."], "caution": "Some of these results are doubtful; see the notes after them.", "structure": {"cell": {"a": 6.022, "c": 12.049}, "sites": [["Zr", "8c", 0, 0, 0.244], ["Ni", "8d", 0.2454, 0.25, 0.125], ["Al", "4a", 0, 0, 0], ["Sb", "4b", 0, 0, 0.5]], "relaxed_in": "r²SCAN", "starting_structure": "a calculated one from the Open Quantum Materials Database"}, "values": {"electronic_permittivity": null, "refractive_index": null, "principal_refractive_indices": null, "birefringence": null, "reflectance_below_the_gap": null, "electronic_polarisability_Å3_per_formula_unit": null, "electronic_permittivity_tensor": null, "born_charges_e": null}, "ground_state": {"method": "r²SCAN", "program": "dft", "energy_above_hull_meV_per_atom": 0, "magnetic_order": "none"}, "notes_on_the_results": {"notes": ["Those differ slightly, which adds to the error of any difference between the runs, and can by itself fail a check.", "The numbers that follow are only as calculated, and are too unsure to count as results. The response to a field didn't converge with the k-points of our usual mesh, and no finer one was run.", "Electronic permittivity ε∞, with the ions held: 18.33 in the plane of a and b and 18.23 along c, with a mean of 18.30. Well below the gap and above the vibrations, the mean gives a refractive index of 4.278, and the birefringence is 0.011, with the lower index for a field along c.", "Born charges in e, as means over directions: Zr +2.75 (principal values +2.23, +2.76 and +3.27), Ni −3.57 (principal values −3.94, −3.60 and −3.18), Al +1.00, Sb +0.64.", "Where the gap without exact exchange is narrow or closed, as it is here, HSE06's electronic permittivity can be far off."]}, "run_times": {"this_property": ["HSE06 single point (12 atoms, 36 k-points): 24 s on 16 vCPUs (AMD EPYC).", "HSE06 DFPT permittivity and Born charges with their ground state (12 atoms, 36 k-points): 23 min on 16 vCPUs (AMD EPYC).", "r²SCAN DFPT permittivity and Born charges with their ground state (12 atoms, 36 k-points): 4.7 min on 4 vCPUs (AMD EPYC).", "r²SCAN DFPT permittivity and Born charges with their ground state (12 atoms, 200 k-points, further k-points of its own for the field's response): 68 s on 16 vCPUs (AMD EPYC).", "Together these used 6.8 vCPU-hours."]}}